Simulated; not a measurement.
{"formula": "K3Pa3PuTe8", "space_group": "R-3m", "property": "relaxed structure and formation energy", "method": {"name": "r²SCAN+rVV10", "program": "dft", "known_error": "On compounds of Pa to Cm in our tests, with or without rVV10, it missed over 50 measured formation enthalpies by 0.07 to 0.08 eV per atom and 147 volumes by 2.2% on average."}, "notes": ["A learned potential took the relaxation's first steps, and DFT finished it. No distortion of lower symmetry was looked for, except any that an order of spins or orbitals brings, so the crystal may be unstable against one.", "The values with spin–orbit coupling rest on a further run, with no atom moved and the spins started along c. All the others leave it out. With Pa to Cm we haven't tested the coupling's effect on the formation energy against measurement, and it can differ much between functionals and between programs.", "The hull is built from a list of measured and predicted phases of these elements, in the same method. Most of those were relaxed by a learned potential and then loosely by DFT, which in a few left the potential's cell as it was.", "In our tests the cohesive energies of Th to Cm missed by up to 1 eV per atom.", "The density takes Pu's mass number as 244.", "The states at the Fermi level are averaged over about 0.1 eV.", "A label such as Te1 counts that element's sites, in the structure's order.", "The formation energy is relative to bcc K, tetragonal Pa, distorted δ-Pu (not its usual form, antiferromagnetic in r²SCAN+rVV10, unlike the real metal) and trigonal Te.", "Our list of phases has no other structure of this formula, so none was compared.", "Few compounds of Pa have been made, so a missing competing phase is likelier than usual.", "A partly filled 5f shell has several states in r²SCAN, and a calculation can end in one that is up to 0.1 eV per atom above the lowest, with another gap and another ranking of the magnetic orders. In our tests, r²SCAN's volumes for metals with moments on uranium, plutonium or americium ran from 6% too small to 15% too large.", "The moments on protactinium and plutonium are the spins alone, without the orbital moment, which opposes the spin and is usually as large or larger. The real moments on protactinium and plutonium, and their order, may be quite different, and in many such metals they vanish. With five 5f electrons plutonium's real moment is about 1 μB at most, and with six it is zero, so a larger spin here doesn't mean a larger real moment.", "Protactinium and plutonium have no stable isotopes, so this crystal is radioactive.", "DFT can miss strong correlation in the 5f bands of protactinium and plutonium, so the real states at the Fermi level may be quite different.", "r²SCAN+rVV10 can give a metal moments that are too large, or that the real one lacks, and can choose the wrong order."], "caution": "Some of these results are doubtful; see the notes after them.", "structure": {"cell": {"a": 8.922, "c": 24.698}, "sites": [["K", "9d", 0.5, 0, 0.5], ["Pa", "9e", 0.5, 0, 0], ["Pu", "3a", 0, 0, 0], ["Te", "6c", 0, 0, 0.2608], ["Te", "18h", 0.163, 0.837, 0.5943]], "relaxed_in": "r²SCAN+rVV10", "before_relaxation": {"source": "a calculated one from the Alexandria database", "space_group": "R-3m", "cell": {"a": 8.847, "c": 25.434}, "sites": [["K", "9d", 0.5, 0, 0.5], ["Pa", "9e", 0.5, 0, 0], ["Pu", "3a", 0, 0, 0], ["Te", "6c", 0, 0, 0.2619], ["Te", "18h", 0.1625, 0.8375, 0.5961]]}}, "values": {"formation_energy_eV_per_atom": -1.204, "energy_above_hull_meV_per_atom": 30, "cohesive_energy_eV_per_atom": 4.34, "band_gap_eV": 0.0, "states_at_fermi_level_per_eV_per_atom": 0.62, "unenhanced_sommerfeld_coefficient_mJ_per_K2_per_mol_of_atoms": 1.45, "density_g_per_cm3": 6.07, "volume_Å3_per_atom": 37.84, "magnetic_order": "antiferromagnetic", "kind_of_order_is_decided_in_this_method": true, "net_moment_μB_per_formula_unit": 0.0, "formation_energy_with_spin_orbit_eV_per_atom": -1.186, "band_gap_with_spin_orbit_eV": 0.0, "states_at_fermi_level_with_spin_orbit_per_eV_per_atom": 0.84, "dimensions_of_bonding": 3, "is_polar": false, "nearest_neighbours_Å": {"Pa–Te": 3.11, "Pu–Te": 3.18, "K–Te": 3.47}, "neighbours": {"K": "6 Te (2 at 3.47 and 4 at 3.49 Å) [KTe₆ octahedron, angles 80 to 100°]", "Pa": "6 Te (4 at 3.11 and 2 at 3.14 Å) [PaTe₆ octahedron]", "Pu": "6 Te at 3.18 Å [PuTe₆ octahedron]", "Te1": "3 Pa at 3.14 Å and 3 K at 3.47 Å", "Te2": "2 Pa at 3.11 Å, 1 Pu at 3.18 Å and 2 K at 3.49 Å"}, "lowest_mixture_of_other_formulas": [{"formula": "K2PaTe3", "space_group": "C2/m", "share_of_atoms": 0.6, "formation_energy_eV_per_atom": -1.274, "structure_is_by_analogy": true}, {"formula": "Pa7Te12", "space_group": "P-6", "share_of_atoms": 0.225, "formation_energy_eV_per_atom": -1.039, "structure_is_by_analogy": true}, {"formula": "Pu3Te4", "space_group": "I-43d", "share_of_atoms": 0.156, "formation_energy_eV_per_atom": -1.486, "structure_is_by_analogy": true}, {"formula": "Pa7Te", "space_group": "Fm-3m", "share_of_atoms": 0.02, "formation_energy_eV_per_atom": -0.245, "structure_is_from": "Alexandria"}], "energy_above_that_mixture_meV_per_atom": 30}, "notes_on_the_results": {"notes": ["Through its 6 Te, Pa shares edges with 4 Pa and 2 Pu. Through its 6 Te, Pu shares edges with 6 Pa. That count leaves out K.", "Spin–orbit coupling's change in the states at the Fermi level is so large that it may come from a sharp peak in the density of states, and is then unreliable."]}, "run_times": {"relaxation_and_ground_state": ["The learned potential PET-OMat, first guess at the structure, which DFT may not use (15 atoms): 10 s on 4 vCPUs (AMD EPYC).", "r²SCAN+rVV10 single point (15 atoms, 25 k-points, spin-polarised): 5.1 min on 4 vCPUs (Intel Xeon).", "r²SCAN+rVV10 single point, 18 runs (spin-polarised, light settings): from 67 s (15 atoms, 108 k-points) to 22 min (30 atoms, 54 k-points) on 16 vCPUs (Intel Xeon), summing to 1.7 h.", "r²SCAN+rVV10 single point (30 atoms, 54 k-points, spin-polarised, light settings): 63 min on 32 vCPUs (Intel Xeon).", "r²SCAN+rVV10 relaxation, 4 runs (spin-polarised): from 6.4 min (15 atoms, 196 k-points, 2 steps) to 51 min (60 atoms, 49 k-points, 3 steps) on 16 vCPUs (Intel Xeon), summing to 94 min.", "r²SCAN+rVV10 single point, with its SCF unconverged (30 atoms, 54 k-points, spin-polarised, light settings): 47 min on 16 vCPUs (Intel Xeon).", "r²SCAN+rVV10 single point with band energies (30 atoms, 100 k-points, bands at 46 k-points, spin-polarised): 14 min on 16 vCPUs (Intel Xeon).", "r²SCAN+rVV10 single point with density of states (30 atoms, 25 k-points, 200-point k-mesh for the density of states, spin-polarised): 5.9 min on 16 vCPUs (Intel Xeon).", "r²SCAN+rVV10+SOC single point with density of states (30 atoms, 25 k-points, 200-point k-mesh for the density of states): 84 min on 16 vCPUs (Intel Xeon).", "Together these used 126 vCPU-hours."]}}